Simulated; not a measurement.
{"material": "amorphous Hf₀.₇Al₀.₃O₁.₈₅ on monolayer WSe₂", "family": "amorphous insulators on monolayer channels", "design": {"channel": "WSe2", "host": "Hf", "guest": "Al", "share": 0.3, "nitrogen": 0}, "what": "one periodic stack of amorphous Hf₀.₇Al₀.₃O₁.₈₅ and monolayer WSe₂, with two interfaces", "formula": "Al14Hf32W12H8O89Se24", "method": "A stack is periodic, with one perfect trigonal prismatic sheet of 12 formula units between the two faces of a film of the insulator. The film was melted and quenched alone by the learned potential PET-MAD, with every mass set to 25 u, and four hydrogens on each face, which extra anions balance (two H₂O in an oxide). Restraints kept it within 21 Å, the anions apart, and each hydrogen on an anion near its face. That potential, with D3's dispersion, laid the sheet on the film and set the stack's height. Then r²SCAN+rVV10 relaxed its atoms for up to about eight steps at Γ, and r²SCAN at one other k-point lined up the sheet and the film's middle by the potentials at their atoms. The insulator's edges are medians over 6 cells of the glass alone, which PET-MAD quenched and r²SCAN relaxed. They are from PBE0 with 1/ε∞ of exact exchange, in one snapshot of PET-MAD's zero-point and 300 K vibrations. The sheet is cut from the 2H crystal, as r²SCAN+rVV10 relaxes that. Its edges are the free sheet's in HSE06, each moved as spin–orbit coupling moves r²SCAN's. The code is our DFT code, but for the crystal, the spin–orbit shifts and the glass's ε∞, which are VASP's.", "check_against_measurements": {"summary": "This method failed its check, against 20 barriers for holes by photoemission on MoS₂ and WS₂ of one or more layers. A change of insulator was 1.31 eV off (root mean square), where 0.5 was allowed and predicting no change gives 1.28. The values were 1.0 eV off, and the worst, one each of TiO₂ and ZnO, 2.5 eV. Three changes of channel on silica were 0.95 eV off, against 0.57. Six conduction edges by internal photoemission were from 0.4 eV too low to 1.4 eV too high. These figures are from before hydrogen was tethered to the anions in the melt. The channel's gap, which the barrier for electrons subtracts, is unchecked, as are the density, the permittivity and the bonds.", "properties": {}}, "caveats": ["The barriers rest on the dipoles of the film's faces, which the potential and the assumed amount of hydrogen set, and the standard errors leave that out. The potential feels no long-range field, and nothing keeps a film unpolarised. So a stack's barriers are for the film's middle, between faces whose own can differ by 2 eV. An insulator that is grown on a sheet may meet it quite differently, and its screening of the sheet's gap isn't included.", "A stack has a gap if r²SCAN gives it over 0.3 eV at its one k-point. The others are averaged in, and the mean is unsound if they are the majority.", "By our own rule, a cell is partly crystallised if its cations' strongest Bragg peak is over half a perfect crystal's. Glassy ones have 0.15 to 0.4 of it, and some lie between.", "The hybrid's gaps of these glasses can miss those of real films by about 2 eV either way. Silica's is 9.9 eV against a measured 8.9 (Afanas'ev and Stesmans, 2000).", "The quick quench leaves defects in some films, such as molecules of water, or silicon with under four anions."], "this_stack": {"electron_barrier_ev": 1.869, "hole_barrier_ev": 2.745, "r2scan_gap_at_one_k_point_ev": 2.261}, "mean_of_all_stacks": {"electron_barrier_ev": 1.638, "hole_barrier_ev": 2.976, "percent_with_a_gap": 100.0}, "partly_crystallised": false, "strongest_bragg_peak_of_the_cations": 0.243, "closest_pair_across_without_hydrogen": {"atoms": "Se–O", "angstrom": 2.97}, "hydrogens_on_no_anion": 0, "oxygens_with_two_or_more_hydrogens": 0, "quench_ps": 13.8, "structure_from_learned_potential": {"lattice_angstrom": [[11.424, 0.0, 0.0], [-5.712, 9.894, 0.0], [0.0, 0.0, 24.979]], "sites_fractional": [["W", 0.1593, 0.6571, 0.0603], ["Se", 0.8258, 0.3246, 0.9923], ["Se", 0.8263, 0.3228, 0.1254], ["W", 0.3261, 0.99, 0.0608], ["Se", 0.993, 0.6572, 0.9939], ["Se", 0.9923, 0.6557, 0.1275], ["W", 0.1592, 0.157, 0.0598], ["Se", 0.827, 0.8225, 0.9929], ["Se", 0.8241, 0.8252, 0.1266], ["W", 0.3264, 0.4917, 0.0601], ["Se", 0.994, 0.1574, 0.9923], ["Se", 0.9908, 0.1565, 0.1238], ["W", 0.493, 0.8244, 0.0591], ["Se", 0.1607, 0.4922, 0.993], ["Se", 0.1587, 0.4892, 0.1262], ["W", 0.4936, 0.3244, 0.0601], ["Se", 0.157, 0.987, 0.9955], ["Se", 0.1587, 0.991, 0.1271], ["W", 0.6596, 0.6573, 0.0596], ["Se", 0.3263, 0.3247, 0.9944], ["Se", 0.326, 0.3242, 0.1263], ["W", 0.8245, 0.9895, 0.0583], ["Se", 0.4925, 0.6566, 0.993], ["Se", 0.4933, 0.6583, 0.1261], ["W", 0.6594, 0.1567, 0.059], ["Se", 0.3249, 0.8242, 0.9936], ["Se", 0.327, 0.8233, 0.1267], ["W", 0.826, 0.4906, 0.0599], ["Se", 0.4911, 0.1565, 0.9937], ["Se", 0.494, 0.1576, 0.1265], ["W", 0.9905, 0.8215, 0.0612], ["Se", 0.6595, 0.4902, 0.9932], ["Se", 0.6594, 0.4913, 0.1266], ["W", 0.9927, 0.3246, 0.0586], ["Se", 0.6589, 0.9905, 0.9914], ["Se", 0.6598, 0.9905, 0.1253], ["O", 0.5681, 0.1212, 0.3641], ["O", 0.4213, 0.4373, 0.866], ["O", 0.7206, 0.7804, 0.3148], ["O", 0.1509, 0.7258, 0.425], ["Hf", 0.5703, 0.0063, 0.6473], ["Hf", 0.4107, 0.1114, 0.4077], ["O", 0.3517, 0.3703, 0.5313], ["O", 0.7996, 0.3097, 0.2602], ["Hf", 0.9506, 0.5094, 0.2998], ["O", 0.7675, 0.8313, 0.7555], ["O", 0.5305, 0.8115, 0.3814], ["O", 0.3001, 0.7413, 0.7269], ["O", 0.5834, 0.9644, 0.8056], ["O", 0.9098, 0.9219, 0.6734], ["O", 0.0538, 0.1619, 0.7001], ["Hf", 0.3599, 0.2395, 0.8321], ["O", 0.7051, 0.8898, 0.4548], ["O", 0.2467, 0.9558, 0.3668], ["Hf", 0.7183, 0.3555, 0.5739], ["Hf", 0.5915, 0.4539, 0.7208], ["Hf", 0.1529, 0.6345, 0.4883], ["O", 0.4867, 0.5762, 0.3799], ["O", 0.7577, 0.4147, 0.3419], ["Al", 0.6898, 0.443, 0.3994], ["Hf", 0.2653, 0.2561, 0.7154], ["Hf", 0.8571, 0.971, 0.3068], ["Hf", 0.2145, 0.1851, 0.4905], ["Hf", 0.0693, 0.3189, 0.4039], ["O", 0.8024, 0.2468, 0.7948], ["Hf", 0.0006, 0.9945, 0.7478], ["O", 0.5137, 0.328, 0.3971], ["O", 0.393, 0.5359, 0.6151], ["O", 0.9036, 0.0798, 0.7868], ["O", 0.2367, 0.4628, 0.3525], ["Hf", 0.8463, 0.6893, 0.7855], ["Hf", 0.3899, 0.7844, 0.8042], ["O", 0.7784, 0.4351, 0.4553], ["O", 0.6742, 0.7178, 0.5967], ["O", 0.1761, 0.0147, 0.6927], ["Al", 0.1495, 0.1854, 0.2863], ["O", 0.4943, 0.19, 0.8172], ["O", 0.5665, 0.7342, 0.8408], ["O", 0.0764, 0.9667, 0.4599], ["Al", 0.422, 0.2081, 0.6358], ["Hf", 0.3656, 0.373, 0.3722], ["O", 0.0544, 0.1744, 0.3474], ["O", 0.749, 0.048, 0.341], ["O", 0.3012, 0.6994, 0.8719], ["O", 0.058, 0.1966, 0.5854], ["Hf", 0.0807, 0.0412, 0.6265], ["O", 0.9635, 0.3724, 0.3476], ["O", 0.5327, 0.814, 0.6737], ["O", 0.7212, 0.0998, 0.7085], ["Al", 0.9281, 0.6767, 0.6504], ["Al", 0.8098, 0.6087, 0.4853], ["Hf", 0.5309, 0.5166, 0.5716], ["O", 0.0642, 0.6907, 0.6887], ["O", 0.1849, 0.5609, 0.6434], ["O", 0.974, 0.4265, 0.7316], ["Al", 0.1848, 0.7733, 0.3595], ["O", 0.7354, 0.9732, 0.6191], ["O", 0.0324, 0.6939, 0.3243], ["O", 0.2024, 0.5001, 0.5378], ["O", 0.8893, 0.9163, 0.3914], ["O", 0.8581, 0.306, 0.5358], ["O", 0.8902, 0.558, 0.8108], ["O", 0.235, 0.8317, 0.5274], ["O", 0.0554, 0.0003, 0.2953], ["O", 0.7966, 0.2018, 0.4229], ["Hf", 0.8646, 0.1665, 0.5855], ["O", 0.6437, 0.5614, 0.7919], ["O", 0.193, 0.1432, 0.7852], ["Al", 0.3733, 0.6533, 0.3846], ["O", 0.3173, 0.6311, 0.4512], ["O", 0.2874, 0.885, 0.8005], ["O", 0.8521, 0.8282, 0.8486], ["O", 0.5153, 0.6367, 0.5131], ["O", 0.8518, 0.048, 0.2378], ["Al", 0.8473, 0.413, 0.7759], ["Hf", 0.659, 0.8465, 0.5434], ["O", 0.698, 0.5155, 0.5384], ["Hf", 0.3646, 0.6195, 0.6911], ["O", 0.2751, 0.1415, 0.8981], ["O", 0.0306, 0.4379, 0.4526], ["O", 0.3181, 0.2761, 0.3049], ["O", 0.4124, 0.3916, 0.7704], ["Hf", 0.7607, 0.2322, 0.3378], ["O", 0.7036, 0.1931, 0.6173], ["Hf", 0.7007, 0.7927, 0.6722], ["O", 0.8447, 0.0128, 0.5302], ["Al", 0.3362, 0.5134, 0.4949], ["O", 0.1551, 0.0438, 0.5533], ["O", 0.444, 0.2546, 0.7039], ["O", 0.472, 0.9912, 0.4508], ["O", 0.7291, 0.608, 0.4192], ["O", 0.2457, 0.4103, 0.6947], ["O", 0.5625, 0.37, 0.6173], ["O", 0.3495, 0.1154, 0.4838], ["O", 0.9752, 0.6399, 0.509], ["O", 0.2853, 0.7022, 0.3361], ["O", 0.5335, 0.9223, 0.5585], ["O", 0.8573, 0.7895, 0.4985], ["Al", 0.4903, 0.5631, 0.8105], ["O", 0.797, 0.6406, 0.7004], ["Hf", 0.0952, 0.0083, 0.378], ["Hf", 0.6264, 0.9951, 0.4122], ["O", 0.2737, 0.2249, 0.6319], ["O", 0.4216, 0.0628, 0.6109], ["Hf", 0.6756, 0.7433, 0.391], ["O", 0.0965, 0.5231, 0.2572], ["O", 0.3896, 0.6125, 0.7726], ["O", 0.5867, 0.2114, 0.5271], ["O", 0.5513, 0.5998, 0.6937], ["O", 0.0287, 0.1554, 0.4555], ["O", 0.3615, 0.5666, 0.2488], ["O", 0.9998, 0.8192, 0.6045], ["Hf", 0.4307, 0.0201, 0.5312], ["Hf", 0.0594, 0.8429, 0.5264], ["O", 0.2573, 0.3742, 0.4427], ["O", 0.8859, 0.5112, 0.6256], ["Hf", 0.598, 0.1402, 0.7671], ["Al", 0.0198, 0.5085, 0.6667], ["Al", 0.9009, 0.9636, 0.4679], ["O", 0.9734, 0.3156, 0.6449], ["O", 0.2604, 0.1746, 0.4057], ["Hf", 0.7235, 0.9055, 0.8181], ["Hf", 0.2154, 0.8623, 0.7283], ["O", 0.6936, 0.3546, 0.7396], ["O", 0.0334, 0.841, 0.7665], ["Al", 0.8569, 0.3408, 0.4676], ["Hf", 0.1908, 0.4009, 0.6088], ["O", 0.461, 0.0172, 0.7112], ["Hf", 0.9111, 0.2211, 0.7277], ["O", 0.1169, 0.2541, 0.2313], ["Al", 0.2407, 0.5589, 0.2918], ["H", 0.8325, 0.2754, 0.2321], ["H", 0.9309, 0.117, 0.2193], ["H", 0.4528, 0.5966, 0.2589], ["H", 0.1905, 0.3409, 0.2204], ["H", 0.2527, 0.0486, 0.9007], ["H", 0.431, 0.4597, 0.9036], ["H", 0.8791, 0.8269, 0.8851], ["H", 0.3352, 0.6534, 0.8936]]}, "structure_after_r2scan": {"lattice_angstrom": [[11.424, 0.0, 0.0], [-5.712, 9.894, 0.0], [0.0, 0.0, 24.979]], "sites_fractional": [["W", 0.1949, 0.6138, 0.0586], ["Se", 0.8611, 0.2799, 0.9913], ["Se", 0.8619, 0.279, 0.1249], ["W", 0.3617, 0.946, 0.0593], ["Se", 0.0281, 0.6132, 0.9916], ["Se", 0.0277, 0.6126, 0.1258], ["W", 0.1947, 0.1119, 0.0582], ["Se", 0.8618, 0.7788, 0.9915], ["Se", 0.8606, 0.7803, 0.1252], ["W", 0.3617, 0.4472, 0.0591], ["Se", 0.0291, 0.1127, 0.9907], ["Se", 0.0271, 0.1113, 0.1241], ["W", 0.5275, 0.7796, 0.0583], ["Se", 0.1956, 0.4473, 0.9916], ["Se", 0.1937, 0.4465, 0.1249], ["W", 0.529, 0.2802, 0.0592], ["Se", 0.1948, 0.9442, 0.9923], ["Se", 0.1944, 0.9462, 0.126], ["W", 0.6944, 0.6126, 0.0585], ["Se", 0.3631, 0.2807, 0.993], ["Se", 0.3607, 0.2793, 0.1257], ["W", 0.8608, 0.9461, 0.0575], ["Se", 0.5278, 0.6128, 0.9917], ["Se", 0.5284, 0.6137, 0.1257], ["W", 0.6945, 0.1127, 0.0582], ["Se", 0.3613, 0.7807, 0.9918], ["Se", 0.3617, 0.7791, 0.126], ["W", 0.8614, 0.4465, 0.0585], ["Se", 0.5271, 0.113, 0.9919], ["Se", 0.5291, 0.1132, 0.1259], ["W", 0.0279, 0.7791, 0.0589], ["Se", 0.6944, 0.446, 0.9916], ["Se", 0.6955, 0.4472, 0.1258], ["W", 0.0283, 0.2791, 0.0578], ["Se", 0.6938, 0.9462, 0.9907], ["Se", 0.6945, 0.9458, 0.1247], ["O", 0.5632, 0.1366, 0.3657], ["O", 0.409, 0.4475, 0.8675], ["O", 0.714, 0.7937, 0.3161], ["O", 0.146, 0.7364, 0.4246], ["Hf", 0.5626, 0.0192, 0.6483], ["Hf", 0.4039, 0.1242, 0.4087], ["O", 0.343, 0.3829, 0.5323], ["O", 0.7948, 0.3233, 0.2592], ["Hf", 0.9437, 0.5212, 0.2986], ["O", 0.7541, 0.841, 0.7559], ["O", 0.5249, 0.8257, 0.3824], ["O", 0.294, 0.7554, 0.7271], ["O", 0.572, 0.9747, 0.8052], ["O", 0.9012, 0.9341, 0.6746], ["O", 0.0445, 0.1737, 0.701], ["Hf", 0.3448, 0.2482, 0.8351], ["O", 0.6993, 0.9046, 0.4554], ["O", 0.2402, 0.9679, 0.3677], ["Hf", 0.7095, 0.3671, 0.5731], ["Hf", 0.5815, 0.4647, 0.7227], ["Hf", 0.1467, 0.6475, 0.4888], ["O", 0.4798, 0.5894, 0.3807], ["O", 0.7518, 0.4267, 0.3426], ["Al", 0.6831, 0.4549, 0.4], ["Hf", 0.2572, 0.2684, 0.7162], ["Hf", 0.8509, 0.9847, 0.3075], ["Hf", 0.2073, 0.1975, 0.4916], ["Hf", 0.0617, 0.3323, 0.4038], ["O", 0.7913, 0.2569, 0.7955], ["Hf", 0.9921, 0.0076, 0.7493], ["O", 0.5068, 0.3412, 0.3978], ["O", 0.3841, 0.5496, 0.6149], ["O", 0.891, 0.0894, 0.7874], ["O", 0.2282, 0.4735, 0.3527], ["Hf", 0.8362, 0.7009, 0.7864], ["Hf", 0.3781, 0.7899, 0.8045], ["O", 0.77, 0.4458, 0.4563], ["O", 0.6668, 0.7297, 0.5974], ["O", 0.1683, 0.0272, 0.6937], ["Al", 0.1404, 0.1968, 0.2868], ["O", 0.4789, 0.2, 0.8178], ["O", 0.5507, 0.7446, 0.84], ["O", 0.0701, 0.9771, 0.4605], ["Al", 0.4123, 0.219, 0.6358], ["Hf", 0.3587, 0.3855, 0.3729], ["O", 0.0431, 0.1851, 0.3475], ["O", 0.741, 0.06, 0.3414], ["O", 0.2697, 0.6927, 0.8669], ["O", 0.0491, 0.2083, 0.5864], ["Hf", 0.0716, 0.0528, 0.6275], ["O", 0.9567, 0.3846, 0.3473], ["O", 0.5247, 0.826, 0.6743], ["O", 0.7122, 0.1123, 0.7084], ["Al", 0.9195, 0.6879, 0.6516], ["Al", 0.8018, 0.6214, 0.4856], ["Hf", 0.5243, 0.5298, 0.573], ["O", 0.055, 0.7006, 0.6898], ["O", 0.1757, 0.5724, 0.644], ["O", 0.9637, 0.4375, 0.7325], ["Al", 0.1797, 0.7857, 0.3594], ["O", 0.7276, 0.9851, 0.6194], ["O", 0.0272, 0.7051, 0.3244], ["O", 0.1954, 0.5134, 0.538], ["O", 0.8827, 0.9288, 0.3922], ["O", 0.8525, 0.3191, 0.5361], ["O", 0.8784, 0.569, 0.8117], ["O", 0.2261, 0.8435, 0.5273], ["O", 0.0483, 0.0122, 0.2966], ["O", 0.7929, 0.2147, 0.423], ["Hf", 0.8561, 0.1791, 0.586], ["O", 0.633, 0.574, 0.7933], ["O", 0.182, 0.157, 0.7858], ["Al", 0.3686, 0.6675, 0.3853], ["O", 0.3112, 0.6433, 0.4517], ["O", 0.2792, 0.8963, 0.8011], ["O", 0.8396, 0.8385, 0.849], ["O", 0.5087, 0.6482, 0.5133], ["O", 0.849, 0.0628, 0.2382], ["Al", 0.8376, 0.424, 0.7772], ["Hf", 0.6538, 0.8588, 0.544], ["O", 0.69, 0.5284, 0.5385], ["Hf", 0.3556, 0.6313, 0.6909], ["O", 0.2414, 0.1253, 0.8935], ["O", 0.0235, 0.4499, 0.4528], ["O", 0.3081, 0.2863, 0.3063], ["O", 0.4023, 0.4004, 0.7716], ["Hf", 0.754, 0.2446, 0.3366], ["O", 0.6948, 0.2051, 0.6171], ["Hf", 0.6924, 0.8047, 0.6731], ["O", 0.8392, 0.0264, 0.5308], ["Al", 0.3294, 0.5258, 0.4954], ["O", 0.1456, 0.0551, 0.554], ["O", 0.4359, 0.2678, 0.7035], ["O", 0.4633, 0.0024, 0.4507], ["O", 0.7223, 0.6203, 0.4196], ["O", 0.2376, 0.4216, 0.6942], ["O", 0.5521, 0.378, 0.6155], ["O", 0.3431, 0.1293, 0.485], ["O", 0.9674, 0.6525, 0.5083], ["O", 0.2814, 0.7151, 0.3362], ["O", 0.5274, 0.9343, 0.5579], ["O", 0.8484, 0.8021, 0.4993], ["Al", 0.4783, 0.572, 0.8113], ["O", 0.7888, 0.6522, 0.7018], ["Hf", 0.0889, 0.0212, 0.3791], ["Hf", 0.6203, 0.0098, 0.4127], ["O", 0.2641, 0.2358, 0.6324], ["O", 0.4131, 0.0743, 0.6107], ["Hf", 0.669, 0.7569, 0.3919], ["O", 0.0911, 0.534, 0.2577], ["O", 0.378, 0.6191, 0.7719], ["O", 0.5818, 0.2201, 0.526], ["O", 0.543, 0.6092, 0.6929], ["O", 0.0226, 0.1657, 0.4552], ["O", 0.3575, 0.5787, 0.2497], ["O", 0.9913, 0.8304, 0.6057], ["Hf", 0.4237, 0.0308, 0.5313], ["Hf", 0.051, 0.8547, 0.5274], ["O", 0.2505, 0.3866, 0.4432], ["O", 0.8769, 0.5223, 0.6261], ["Hf", 0.5861, 0.1508, 0.7689], ["Al", 0.0097, 0.5178, 0.6674], ["Al", 0.8942, 0.9767, 0.4682], ["O", 0.9642, 0.3277, 0.6456], ["O", 0.2534, 0.1873, 0.4067], ["Hf", 0.7116, 0.9155, 0.8186], ["Hf", 0.2056, 0.8737, 0.7297], ["O", 0.6836, 0.3658, 0.7412], ["O", 0.0239, 0.8535, 0.7679], ["Al", 0.8501, 0.3529, 0.4678], ["Hf", 0.1828, 0.4127, 0.6091], ["O", 0.4533, 0.0318, 0.7115], ["Hf", 0.9007, 0.2323, 0.7286], ["O", 0.1066, 0.2648, 0.2318], ["Al", 0.236, 0.5714, 0.292], ["H", 0.8282, 0.2902, 0.2307], ["H", 0.9262, 0.1368, 0.2206], ["H", 0.4513, 0.6143, 0.2576], ["H", 0.1788, 0.3521, 0.2207], ["H", 0.2271, 0.0346, 0.8935], ["H", 0.4284, 0.476, 0.9045], ["H", 0.8705, 0.838, 0.8849], ["H", 0.2692, 0.6198, 0.886]]}, "definitions": "The barrier for holes is the channel's valence edge less the insulator's, and that for electrons is the insulator's conduction edge less the channel's. By our own rule, the glass's valence edge passes over one filled level for every 20 anions, which in oxides usually puts it 0.2 to 0.7 eV under the highest, and with nitrogen can put it further. Its conduction edge passes over up to as many empty levels that are spread over fewer than ten atoms.", "run_times": ["r²SCAN and HSE06 on the channel in our DFT code, 2 runs (3 to 12 atoms): 24 to 45 s each on 16 vCPUs (AMD EPYC, Intel Xeon).", "melt, quench and vibrations of the glass with PET-MAD, 6 runs (114 atoms): 2,317 to 2,909 s each on 4 vCPUs (AMD EPYC).", "r²SCAN relaxation of the glass in our DFT code, 6 runs (114 atoms): 196 to 564 s each on 16 vCPUs (AMD EPYC, Intel Xeon).", "levels of the glass in our DFT code, once with HSE06 and twice with dielectric-dependent PBE0, 6 runs (114 atoms): 466 to 752 s each on 16 vCPUs (AMD EPYC).", "melt and quench of the film with PET-MAD, 16 runs (143 atoms): 2,256 to 2,747 s each on 4 vCPUs (AMD EPYC).", "relaxation of the sheet on the film with PET-MAD and D3, 16 runs (179 atoms): 626 to 831 s each on 4 vCPUs (AMD EPYC).", "r²SCAN+rVV10 relaxation of the stack in our DFT code, 16 runs (179 atoms): 113 to 204 s each on 16 vCPUs (AMD EPYC, Intel Xeon)."]}